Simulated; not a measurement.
{"step": "acac* + H2O* → Hacac* + OH*", "abbreviations": {"Hacac": "acetylacetone (enol), C5H8O2", "acac": "acetylacetonate, C5H7O2"}, "face": "Mo(111)", "about": "Part of a network of reactions for the thermal atomic layer deposition of Mo on itself. The slab was cut from the crystal at rev-vdW-DF2's lattice (a = 3.149 Å), and is 9.7 Å thick, with its lowest 50% of atoms held. In rev-vdW-DF2 its surface energy is 8% above that of the lowest face that was tried, (110). In rev-vdW-DF2's tests of this slab with Cl, CO and an adatom, a finer k-mesh than the energies' moved an energy of adsorption by up to 0.03 eV (1.5%), a wider cell (where the site was the same) by 0.010 eV (0.6%), and more held layers by 0.06 eV (3.7%), where the percentages are of those energies' mean size.", "method": "Plane-wave PAW DFT in our DFT code. rev-vdW-DF2 made the structures and vibrations, from starts that learned potentials proposed, and r²SCAN+rVV10, optB88-vdW and RPBE are single points on those structures. optB88-vdW is close kin to rev-vdW-DF2, so their agreement shows little, and RPBE has no dispersion, so it binds large fragments too weakly. A star marks what is adsorbed. Each fragment is alone in its cell on a clean face, where a film that grows is crowded and rough. Energies are electronic, with no zero-point energy unless they say so. The slab is Mo84, with its lowest 42 atoms held, in a cell of 1.20 nm² by 27.5 Å, with a dipole correction. Its k-mesh is 2×2 shifted for structures and 3×3 shifted for energies, which are extrapolated from a Gaussian smearing of 0.2 eV. Each energy had a search for lower electronic states. rev-vdW-DF2's also tested for a magnet, and the other methods have spin only where it found one. Wavenumbers are with the slab held still, so by the reduced mass the stretch of a bond to one of its atoms is too low, by up to about half where that atom is much the lighter. Reactants and products are each at their lowest found, and apart, from runs that aren't among those timed here. Atoms count as bonded within 1.22 times the sum of their covalent radii plus 0.1 Å, and hollows of different stacking aren't told apart.", "search": "The learned potential PET-MAD began 18 scans and 40 guesses with the bonds half made, and refined the lowest, which it also tried at 24 other places. Another learned potential climbed from 32 copies of the lowest tops. DFT tried 3 of the lowest paths, and a lower one may exist. Moves between sites and conformers are taken to be faster than the step. One calculator jumped between all these structures, which is the likely cause of any warning on its trajectory's energy.", "known_errors": ["Against 15 barriers of small molecules on Ru, Rh, Ir and NiAl, derived from measurements (three are those of functionals that match molecular beams, one of them RPBE), the mean absolute error was 0.41 eV (46% of the mean size) in rev-vdW-DF2, 0.50 (55%) in r²SCAN+rVV10, 0.35 (39%) in optB88-vdW and 0.16 (18%) in RPBE. On average rev-vdW-DF2 put the 7 from the gas 0.56 eV (77%) too low, the 5 splittings on the surface 0.29 eV (31%) too low and the 3 recombinations 0.28 eV (22%) too high. In rev-vdW-DF2, 29 differences between them of over 0.2 eV (0.87 on average) were 58% off, and 86% had the right sign. So rev-vdW-DF2 missed our pass mark (0.2 eV and 25%, with differences under 50% off and 85% right in sign). RPBE met it. Trends between faces are barely tested. No measured case had a halogen, a precursor or a large ligand, or was on Mo or a silicide.", "A random 162 steps were searched again on PET-MAD alone, about three times as hard and from another seed. In rev-vdW-DF2 its top was over 0.1 eV lower (about 14% of a typical barrier) in 24, and that much higher in 11. Only 10 of the lower ones were converged saddles that lead to the products, and those were at most 0.5 eV lower.", "As a test of the program alone, VASP made r²SCAN+rVV10 single points on the same structures for 1099 steps of smaller fragments without spin. Its barriers differed from our DFT code's by a mean 0.004 eV (0.6% of their mean size), and by at most 0.03."], "outcome": "The top is a saddle that was converged on DFT's forces, with a negative curvature along its mode. DFT relaxations from its two sides gave the structures before and after it. Those could stop at 0.05 eV/Å, so either may be a shelf and no true minimum.", "top_above_the_reactants_eV": {"rev-vdW-DF2": 0.15, "r²SCAN+rVV10": 0.2, "optB88-vdW": 0.1, "RPBE": 0.14, "range": "0.10 eV, 68% of their mean size (0.10 eV without RPBE)"}, "reaction_energy_eV": {"rev-vdW-DF2": 0.03, "r²SCAN+rVV10": -0.03, "optB88-vdW": -0.01, "RPBE": 0.13, "range": "0.16 eV, of values near zero (0.06 eV without RPBE)", "signs": "too near zero to tell"}, "rates": {"about": "By transition-state theory, at kT/h over the highest in free energy of the top and the two sides, with no tunnelling, diffusion or count of equivalent paths. Where two fragments meet, a constant is per site, and is to be multiplied by both coverages. The adsorbate's atoms vibrate harmonically on a rigid slab, with imaginary modes and those under 50 cm⁻¹ raised to that, which understates the entropy of what is loosely bound.", "°C": [200, 300, 400], "forward": {"rev-vdW-DF2_zero_point_change_to_the_top_eV": -0.07, "rev-vdW-DF2_prefactor_over_the_top_at_300_°C_per_s": "1.1e+12", "log10_rate_constant_per_s": {"rev-vdW-DF2": [11.2, 11.3, 11.4], "r²SCAN+rVV10": [10.7, 10.9, 11.1], "optB88-vdW": [11.8, 11.8, 11.8], "RPBE": [10.7, 11.0, 11.2], "range": [1.1, 0.9, 0.7], "range_without_RPBE": [1.1, 0.9, 0.7]}}, "backward": {"rev-vdW-DF2_zero_point_change_to_the_top_eV": -0.07, "rev-vdW-DF2_prefactor_over_the_top_at_300_°C_per_s": "1.2e+13", "log10_rate_constant_per_s": {"rev-vdW-DF2": [12.4, 12.5, 12.6], "r²SCAN+rVV10": [11.3, 11.7, 11.9], "optB88-vdW": [12.5, 12.6, 12.7], "RPBE": [13.0, 13.1, 13.1], "range": [1.7, 1.4, 1.2], "range_without_RPBE": [1.2, 0.9, 0.8]}}}, "in_rev-vdW-DF2": {"apart": {"acac*": "C to 2 Mo (×2); O to 2 Mo (×2); C to 1 Mo", "H2O*": "O to 1 Mo", "Hacac*": "C to 2 Mo (×2); O to 1 Mo (×2); C to 1 Mo", "OH*": "O to 2 Mo"}, "along_the_path": {"before": {"eV_against_the_top_on_the_structures_mesh": -0.1, "parting_O15–H17_Å": 1.03, "forming_O14–H17_Å": 1.54, "bonded": "C to 2 Mo; O to 2 Mo; C to 1 Mo (×2); O to 1 Mo (×2)"}, "top": {"eV_against_the_top_on_the_structures_mesh": 0.0, "parting_O15–H17_Å": 1.3, "forming_O14–H17_Å": 1.15, "bonded": "C to 2 Mo; O to 2 Mo; C to 1 Mo (×2); O to 1 Mo (×2)"}, "after": {"eV_against_the_top_on_the_structures_mesh": -0.01, "parting_O15–H17_Å": 1.48, "forming_O14–H17_Å": 1.06, "bonded": "C to 2 Mo; O to 2 Mo; C to 1 Mo (×2); O to 1 Mo (×2)"}}, "at_the_top": {"bonds_to_the_slab_Å": {"C5–Mo(s)": [2.41, 2.49], "O6–Mo(s)": [2.12, 2.14], "C7–Mo(s)": [2.34], "C9–Mo(s)": [2.32], "O14–Mo(s)": [2.26], "O15–Mo(s)": [2.09]}, "own_bonds_Å": {"C1–C5": 1.51, "C5–O6": 1.41, "C5–C7": 1.45, "C7–C9": 1.41, "C9–C10": 1.49, "C9–O14": 1.38, "O14–H17": 1.15}, "bader_charge_e": -1.54, "bader_charges_e": {"C1": 0.05, "C5": 0.29, "O6": -1.11, "C7": -0.12, "C9": 0.4, "C10": 0.03, "O14": -1.13, "O15": -1.19}, "work_function_eV": {"clean": 4.27, "with_it": 3.67}, "d_band_centre_of_the_bonded_atoms_when_clean_eV": -0.12, "largest_move_of_a_slab_atom_Å": 0.16, "wavenumbers_cm-1": "406i 68 87 106 131 154 164 207 210 225 259 285 303 317 340 367 401 443 484 532 581 734 775 805 827 913 947 980 993 1008 1056 1178 1226 1290 1342 1348 1351 1369 1402 1411 1417 1443 1520 2786 2903 2932 2952 3015 3036 3049 3658", "structure_Å": "C1 0.00 0.00 2.62; H2 -0.24 -1.04 2.86; H3 -0.89 0.42 2.09; H4 0.12 0.58 3.55; C5 1.25 0.12 1.77; O6 1.43 1.45 1.34; C7 2.44 -0.62 2.14; H8 3.40 -0.08 2.17; C9 2.46 -2.01 2.32; C10 3.58 -2.79 2.95; H11 3.64 -3.80 2.51; H12 4.54 -2.28 2.81; H13 3.39 -2.90 4.03; O14 1.25 -2.64 2.13; O15 1.04 -5.07 1.98; H16 0.41 -5.38 2.66; H17 1.24 -3.79 2.11; Mo(s) 0.89 0.79 -0.61; Mo(s) 1.71 -1.62 0.16; Mo(s) 2.59 2.73 0.08; Mo(s) 0.88 -5.97 0.10"}}, "run_times": ["a search for a fragment's poses with the learned potential PET-MAD (98 atoms): 858 s on 16 vCPUs (AMD EPYC).", "a search for a step's saddles with the learned potential PET-MAD (101 atoms): 2,222 s on 16 vCPUs (Intel Xeon).", "rev-vdW-DF2 search for a saddle and its ends in our DFT code, with the learned potential PET-MAD choosing the steps, 2 runs (101 atoms): 653 to 1,448 s each on 16 vCPUs (AMD EPYC).", "rev-vdW-DF2 relaxation of a slab in our DFT code (84 atoms): 71 s on 16 vCPUs (Intel Xeon).", "rev-vdW-DF2 single point on a slab in our DFT code, with a search for lower electronic states, 3 runs (84 to 101 atoms): 73 to 1,163 s each on 16 vCPUs (AMD EPYC, Intel Xeon).", "r²SCAN+rVV10 single point on a slab in our DFT code, with a search for lower electronic states, 2 runs (84 to 101 atoms): 220 to 391 s each on 16 vCPUs (AMD EPYC).", "optB88-vdW single point on a slab in our DFT code, with a search for lower electronic states, 2 runs (84 to 101 atoms): 70 to 103 s each on 16 vCPUs (AMD EPYC).", "RPBE single point on a slab in our DFT code, with a search for lower electronic states, 2 runs (84 to 101 atoms): 80 to 324 s each on 16 vCPUs (AMD EPYC, Intel Xeon).", "searches for saddles and their ends with a learned potential, and not DFT (101 atoms): 27 s on one shared H100.", "rev-vdW-DF2 force constants of an adsorbate by finite differences in our DFT code, 3 runs (101 atoms): 1,081 to 1,941 s each on 16 vCPUs (Intel Xeon)."]}